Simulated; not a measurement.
{"formula": "CsRbV2Br8", "space_group": "R-3", "property": "magnetic ground state among collinear orders", "method": {"name": "r²SCAN+U+rVV10 (U = 1 eV on V)", "program": "dft", "known_error": "On oxides and halides with a U in our tests, it told rightly whether a magnet has a net moment or is an antiferromagnet in 158 of 184, missed measured ordered moments by 0.3 μB on average, and gave an order to 10 of 11 that really have none. Its competing phases and elements may have used any of our builds. Put on one zero, their energies agreed within 0.13 meV per atom in nine of ten, but about one magnetic run in fifty ended in another state."}, "notes": ["The moments are spins alone, and a site's is that within a sphere whose radius is about 0.4 of its atom's shortest bond.", "In our tests on five chlorides and bromides, the gap in r²SCAN with a U was up to 1.5 eV too narrow."], "caution": "Some of these results are doubtful; see the notes after them.", "values": {"magnetic_order": "ferromagnetic", "kind_of_order_is_decided_in_this_method": false, "net_moment_μB_per_formula_unit": 4.0, "magnetisation_T": 0.11, "site_moments_μB": {"V": 1.76}, "list_of_orders": [{"order": "spins opposed in none of the V–V pairs at 6.07 Å and all at 6.79 Å", "energy_meV_per_magnetic_atom": 0.0}, {"order": "parallel spins", "energy_meV_per_magnetic_atom": 0}, {"order": "spins opposed in all of the V–V pairs at 6.07 Å and all at 6.79 Å", "energy_meV_per_magnetic_atom": 0.0}, {"order": "spins opposed in all of the V–V pairs at 6.07 Å and none at 6.79 Å", "energy_meV_per_magnetic_atom": 0.1}]}, "structure": {"cell": {"a": 7.203, "c": 29.37}, "sites": [["Cs", "3a", 0, 0, 0], ["Rb", "3b", 0, 0, 0.5], ["V", "6c", 0, 0, 0.258], ["Br", "6c", 0, 0, 0.339], ["Br", "18f", -0.0067, 0.3968, 0.4363]], "relaxed_in": "r²SCAN+U+rVV10 (U = 1 eV on V)", "starting_structure": "a calculated one from the Alexandria database"}, "ground_state": {"method": "r²SCAN+U+rVV10", "program": "dft", "energy_above_hull_meV_per_atom": 88}, "notes_on_the_results": {"notes": ["By their coarse meshes of k-points, the list's energies can be several meV off.", "The lowest orders that were compared lie within 1 meV per magnetic atom of each other, so in this method the crystal would order only below about 10 K, if at all, unless other pairs of spins couple more strongly.", "The magnetic order is undecided, since the lowest states are too close to rank with confidence. One of them has opposed spins and no net moment, and the values are for another.", "This is the lowest state found from nine collinear starts. The list's distances and energies, per V, are from rougher runs with fewer k-points, on the structure relaxed from parallel spins. The gap depends on the order: in r²SCAN+U+rVV10 and on the same k-points, another state, with opposed spins and no net moment, has a gap that is 0.14 eV wider. The list leaves out further states, from +0.9 up.", "The electrons with a U may settle in several states, and this is the lowest that a search found in this cell."]}}